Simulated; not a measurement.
{"formula": "Ag3In4", "space_group": "P6/mmm", "property": "electric field gradients and quadrupole couplings", "method": {"name": "r²SCAN", "program": "dft", "known_error": "In our tests on 74 crystals, 83 quadrupole couplings of various elements lay typically 10% from the measured ones, and within 25% four times in five, though small ones can be far off."}, "notes": ["The gradients are for atoms at rest. Vzz is the tensor's principal value of largest size. A coupling is the size of eQVzz/h, for the isotope's tabulated quadrupole moment Q (Stone, IAEA, INDC(NDS)-0833, 2021). A site's number counts its element's sites in the structure's order.", "Spin–orbit coupling is left out, which can move the gradients at and beside In. In our tests it moved some heavy elements' by next to nothing, and Bi's in Bi₂Se₃ by over half."], "caution": "Some of these results are doubtful; see the notes after them.", "structure": {"cell": {"a": 5.643, "c": 5.517}, "sites": [["Ag", "3f", 0.5, 0, 0], ["In", "2d", "1/3", "2/3", 0.5], ["In", "2e", 0, 0, 0.251]], "relaxed_in": "r²SCAN", "starting_structure": "a calculated one from the Alexandria database"}, "values": {"sites": {"Ag": {"Vzz_1e21_V_per_m2": -6.05, "asymmetry": 0.75}, "In1": {"Vzz_1e21_V_per_m2": -2.69, "asymmetry": 0.0, "Vzz_axis": "along c", "isotope": "115In", "quadrupole_coupling_size_MHz": 50.3, "highest_NQR_line_MHz": 8.38}, "In2": {"Vzz_1e21_V_per_m2": -11.8, "asymmetry": 0.0, "Vzz_axis": "along c (towards a neighbouring In)", "isotope": "115In", "quadrupole_coupling_size_MHz": 220, "highest_NQR_line_MHz": 36.7}}}, "ground_state": {"method": "r²SCAN", "program": "dft", "energy_above_hull_meV_per_atom": 96, "magnetic_order": "none"}, "notes_on_the_results": {"notes": ["At In1, a coarser mesh of k-points changes the gradient by 7%.", "By Löwdin's projections, In1's p orbital along the axis of Vzz holds 0.79 electrons, and the two across it 0.60 each on average; In2's p orbital along the axis of Vzz holds 0.76 electrons, and the two across it 0.68 each on average. These counts move charge from anions to cations, so they compare only between sites with like neighbours, and to about 0.03 electron. In our tests an imbalance of under 0.2 electron followed the gradient poorly.", "At Ag, a coarser mesh of k-points may change the gradient by up to a quarter, or by 0.04 × 10²¹ V/m² where it is small.", "The remaining notes are on the crystal's structure and ground state.", "Another structure of this formula, one from Alexandria in space group P-3, lies 33 meV per atom below the crystal."]}, "run_times": {"this_property": ["r²SCAN single point with electric field gradients (7 atoms, 15×15×15 k-mesh): 19 s on 16 vCPUs (Intel Xeon).", "r²SCAN single point with electric field gradients (7 atoms, 1,452 k-points): 27 s on 4 vCPUs (Intel Xeon).", "r²SCAN single point (7 atoms, 9×9×9 k-mesh): 24 s on 4 vCPUs (Intel Xeon).", "Together these used 8.5 vCPU-minutes."]}}